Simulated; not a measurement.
{"material": "amorphous Si₄₉La₄₂Ti₉ oxynitride with 36% N", "family": "silicate, aluminate and oxynitride glasses", "design": {"Al": 0, "Mg": 0, "Sr": 0, "La": 42, "Y": 0, "Sc": 0, "Ta": 0, "Ti": 9, "nitrogen": 36}, "nominal_atomic_percent": {"Si": 19.47, "La": 16.69, "Ti": 3.58, "O": 38.57, "N": 21.7}, "method": "A learned potential (a NEP fitted to r²SCAN) cooled 16 melts of about 399 atoms from 3762 K at 7 K/ps in LAMMPS. Anions were kept from pairing in the melts, and any percentage of N in the name is of the anions. The densities and neighbours are the potential's, at 300 K, over the 16 that stayed amorphous. The mean coordination counts the anions around a cation, which lie within 3.2 Å of La, 2.1 Å of Si and 2.55 Å of Ti, or 0.1 Å more for nitrogen. The neighbours are counted in the same way. The rest are means over small cells, which the potential quenched faster. r²SCAN in the DFT code relaxed the atoms without spin, in a cell whose volume the potential had set, and HSE06 was run on the result. A gap lies between a cell's highest filled and lowest empty levels at Γ, so tail and defect states count. The formation energy is from the elements' crystals and O₂ and N₂ molecules, with no correction. The quench is many orders of magnitude faster than any real melt's, and the glass has no hydrogen or pores, so a deposited film may be denser or lighter. This composition may crystallise, unmix or lose nitrogen when it is really melted.", "check_against_measurements": {"summary": "This method's density was compared with 56 measurements on bulk silicate, aluminate and oxynitride glasses, of which 23 were new after the potential's last refit. It was 4% low on average and 11% low at worst, in the only glass with Ta, and a change between two glasses was off by 3.7% (root mean square). Only one glass had Ti, and every one with nitrogen also had Mg, Sr, Sc, Y or La. The number density is the same quantity over the known mean mass, so it has the same errors. No deposited film was compared, and nor was any gap, formation energy or coordination number.", "properties": {"density": {"bar": "met", "least_change_taken_as_resolved": "8%"}, "number density": {"bar": "met", "least_change_taken_as_resolved": "8%"}}}, "density_g_per_cm3": {"mean": 4.624, "standard_error": 0.01}, "atoms_per_nm3": {"mean": 70.369, "standard_error": 0.14}, "mean_coordination": {"mean": 5.448, "standard_error": 0.012}, "formation_energy_ev_per_atom": {"mean": -2.591, "standard_error": 0.007}, "r2scan_gap_ev": {"mean": 2.557, "standard_error": 0.174}, "hse06_gap_ev": {"mean": 3.624, "standard_error": 0.176}, "each_glass_density_g_per_cm3": [4.613, 4.638, 4.678, 4.591, 4.655, 4.676, 4.61, 4.585, 4.619, 4.575, 4.619, 4.56, 4.67, 4.658, 4.65, 4.581], "neighbours": {"La": {"O": {"number": 5.083, "distance_angstrom": 2.578}, "N": {"number": 2.188, "distance_angstrom": 2.714}}, "Si": {"O": {"number": 1.958, "distance_angstrom": 1.658}, "N": {"number": 2.041, "distance_angstrom": 1.725}}, "Ti": {"O": {"number": 2.539, "distance_angstrom": 1.976}, "N": {"number": 2.285, "distance_angstrom": 1.98}}}, "small_cells": {"asked": 6, "relaxed": 6, "with_hse06": 6, "whose_relaxation_ended_early": 0, "with_crystalline_order": 0}, "run_times": ["a learned potential's quench at 7 K/ps in LAMMPS, 4 melts to a run, 4 runs (398 to 400 atoms): 3,505 to 3,554 s each on 4 vCPUs (AMD EPYC).", "a learned potential's quench of 6 small cells in LAMMPS (78 atoms): 197 s on 4 vCPUs (AMD EPYC).", "r²SCAN relaxation, 6 runs (78 atoms): 33 to 71 s each on 16 vCPUs (AMD EPYC, Intel Xeon).", "r²SCAN single point, 6 runs (78 atoms): 9 to 15 s each on 16 vCPUs (AMD EPYC, Intel Xeon).", "HSE06 single point, 6 runs (78 atoms): 15 to 36 s each on 16 vCPUs (AMD EPYC, Intel Xeon)."]}